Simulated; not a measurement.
{"formula": "BaSiAs2", "space_group": "I-42d", "property": "effective masses", "method": {"name": "r²SCAN+rVV10 without spin–orbit coupling or phonons, as the bare bands' conductivity masses, averaged over each edge's carriers at 300 K", "program": "The DFT code and BoltzTraP2 26.3.1", "known_error": "In our tests against HSE06 with spin–orbit coupling, r²SCAN's mean masses were 8% off for the electrons of 12 semiconductors and 13% off for the holes of nine, which were mostly too light."}, "notes": ["A carrier's mass is the harmonic mean over directions.", "The distance to the next band is the least at one k-point, among the states within 0.1 eV of the edge."], "caution": "The crystal's structure or ground state is in some doubt; see the notes after the results.", "values": {"electron_mass_mₑ": 0.45, "electron_masses_by_direction_mₑ": {"in the ab plane": 0.38, "along c": 0.78}, "electron_density_of_states_mass_mₑ": 0.46, "effective_density_of_conduction_states_at_300_K_per_cm3": 7.8e+18, "conduction_bottom_at": "Γ", "distance_to_the_next_conduction_band_eV": 1.1, "hole_mass_mₑ": 0.41, "hole_masses_by_direction_mₑ": {"in the ab plane": 0.62, "along c": 0.24}, "hole_density_of_states_mass_mₑ": 0.43, "effective_density_of_valence_states_at_300_K_per_cm3": 7e+18, "valence_top_at": "Γ", "distance_to_the_next_valence_band_eV": 1.17}, "structure": {"cell": {"a": 7.331, "c": 7.954}, "sites": [["Ba", "4a", 0, 0, 0], ["Si", "4b", 0, 0, 0.5], ["As", "8d", 0.3483, 0.25, 0.125]], "relaxed_in": "r²SCAN+rVV10", "starting_structure": "a calculated one from the Alexandria database"}, "ground_state": {"method": "r²SCAN+rVV10", "program": "dft", "energy_above_hull_meV_per_atom": 23, "magnetic_order": "none"}, "notes_on_the_results": {"notes": ["The remaining notes are on the crystal's structure and ground state.", "The crystal lies 23 meV per atom above another structure of this formula, one from Alexandria in space group C2/c.", "At its size, the gap in r²SCAN+rVV10 is typically 20 to 40% too narrow, by our tests, and can be under half the real one."]}, "run_times": {"this_property": ["r²SCAN+rVV10 single point with band energies, 2 runs (8 atoms, 5×5×5 k-mesh): 16 s (bands at 36 k-points) and 16 s (bands at 70 k-points) on 4 vCPUs (AMD EPYC).", "r²SCAN+rVV10 single point with band energies, 4 runs (8 atoms, 5×5×5 k-mesh): from 10 s (bands at 138 k-points) to 13 s (bands at 320 k-points) on 16 vCPUs (AMD EPYC), summing to 49 s.", "BoltzTraP2, band interpolation and Boltzmann transport (8 atoms, 2 bands, 350 irreducible k-points): 11 s on 4 vCPUs (AMD EPYC).", "Together these used 16 vCPU-minutes."]}}